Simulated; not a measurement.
{"formula": "Ta6W5Ge", "space_group": "Immm", "property": "plasma frequency and Fermi velocity", "method": {"name": "r²SCAN", "program": "The DFT code and BoltzTraP2 26.3.1", "known_error": "In our tests on 28 metals, its plasma frequencies missed the measured ones by 13% in the median and were mostly too high, most of all in the magnets Fe and FeSn, at 1.7 and 2.6 times the measured."}, "notes": ["BoltzTraP2 interpolated the bands from 3306 irreducible k-points. The sums over the Fermi surface are at 300 K, without spin–orbit coupling. The plasma frequency is Drude's, unscreened. All electrons are taken to have one mean free path λ, which isn't calculated. Correlations that make electrons heavier are left out."], "structure": {"cell": {"a": 4.558, "b": 6.452, "c": 13.693}, "sites": [["Ta", "4g", 0, 0.2436, 0], ["Ta", "8l", 0, 0.2514, 0.3323], ["W", "2b", 0, 0.5, 0.5], ["W", "4i", 0, 0, 0.1678], ["W", "4j", 0.5, 0, 0.3379], ["Ge", "2c", 0.5, 0.5, 0]], "relaxed_in": "r²SCAN", "starting_structure": "a calculated one from the Alexandria database"}, "values": {"plasma_frequency_eV": 4.04, "rms_fermi_velocity_1e5_m_per_s": 4.36, "resistivity_times_mean_free_path_1e-16_ohm_m2": 14.4, "lowest_plasma_frequency_eV": 3.7, "highest_plasma_frequency_eV": 4.35, "resistivity_times_mean_free_path_along_best_axis_1e-16_ohm_m2": 11.8, "resistivity_times_mean_free_path_along_worst_axis_1e-16_ohm_m2": 16.2}, "ground_state": {"method": "r²SCAN", "program": "dft", "energy_above_hull_meV_per_atom": 87, "magnetic_order": "none"}, "notes_on_the_results": {"notes": ["The plasma frequency is 4.35 eV along b, 4.06 along c and 3.70 along a, with a root mean square of 4.04. On their own k-mesh, these sums have 0.55 states per eV and atom at the Fermi level.", "The resistivity times λ is 11.8 × 10⁻¹⁶ Ω m² along b, 16.0 along a and 16.2 along c, with a harmonic mean of 14.4."]}, "run_times": {"this_property": ["r²SCAN single point with band energies, 11 runs (12 atoms, 240 k-points): from 13 s (bands at 320 k-points) to 60 s (bands at 1,102 k-points) on 16 vCPUs, summing to 4.8 min.", "BoltzTraP2, band interpolation and Boltzmann transport, 4 runs (12 atoms, 9 bands): from 6 s (77 irreducible k-points) to 12 s (1,178 irreducible k-points) on 4 vCPUs (AMD EPYC), summing to 30 s.", "BoltzTraP2, band interpolation and Boltzmann transport (12 atoms, 9 bands, 3,306 irreducible k-points): 39 s on 32 vCPUs (Intel Xeon).", "Together these used 1.7 vCPU-hours."]}}